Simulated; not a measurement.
{"formula": "Sc4FeCu3", "space_group": "P4/mmm", "property": "Bader charges", "method": {"name": "r²SCAN, with Bader's analysis of the density", "program": "our DFT code", "known_error": "In our tests on over 100 crystals, our DFT code's and VASP's mean charges of an element differed by 0.01 e in the median, and by about 0.3 e at most, in perchlorates, where our DFT code's match a calculation with all the electrons."}, "notes": ["Sites are numbered by element in the order of the structure's list, and are given only where an element's atoms differ by 0.05 e or more.", "A Bader charge is not an oxidation state: in a salt it's usually smaller, and in an alloy it also counts how the atoms share the space.", "Our own script averages the atoms' charges, and gives any maximum of the density on a bond between two like atoms of a non-metal or metalloid to those atoms.", "Electrons between the atoms, as in an electride, count as an atom's unless the density has a maximum there.", "The remaining notes are on the crystal's structure and ground state.", "r²SCAN puts the magnetic metals Cr, Fe and Co too low in energy beside many of their compounds, so one that has been made can seem unstable, most of all where that element is among its competing phases.", "r²SCAN can give a metal moments that are too large, or that the real one lacks, and can choose the wrong order."], "structure": {"cell": {"a": 3.218, "c": 13.007}, "sites": [["Sc", "2g", 0, 0, 0.121], ["Sc", "2g", 0, 0, 0.3752], ["Fe", "1c", 0.5, 0.5, 0], ["Cu", "1d", 0.5, 0.5, 0.5], ["Cu", "2h", 0.5, 0.5, 0.2498]], "relaxed_in": "r²SCAN", "starting_structure": "a calculated one from the Alexandria database"}, "values": {"mean_charges_e": {"Sc": 1.45, "Fe": -1.46, "Cu": -1.45}, "charges_of_unlike_sites_e": {"Sc1": 1.41, "Sc2": 1.49, "Cu1": -1.48, "Cu2": -1.43}, "mean_basin_volumes_Å3": {"Sc": 11.6, "Fe": 22.1, "Cu": 22.1}}, "ground_state": {"method": "r²SCAN", "program": "our DFT code", "energy_above_hull_meV_per_atom": 60, "magnetic_order": "antiferromagnetic"}, "run_times": {"this_property": ["Our DFT code, r²SCAN single point with Bader charges (16 atoms, 484 k-points, spin-polarised): 72 s on 16 vCPUs (AMD EPYC)."]}}